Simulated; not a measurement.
{"formula": "MgCu3", "space_group": "I4/mmm", "property": "plasma frequency and Fermi velocity", "method": {"name": "r²SCAN", "program": "The DFT code and BoltzTraP2 26.3.1", "known_error": "In our tests on 28 metals, its plasma frequencies missed the measured ones by 13% in the median and were mostly too high, most of all in the magnets Fe and FeSn, at 1.7 and 2.6 times the measured."}, "notes": ["BoltzTraP2 interpolated the bands from 330 irreducible k-points. The sums over the Fermi surface are at 300 K, without spin–orbit coupling. The plasma frequency is Drude's, unscreened. All electrons are taken to have one mean free path λ, which isn't calculated. Correlations that make electrons heavier are left out."], "caution": "The crystal's structure or ground state is in some doubt; see the notes after the results.", "values": {"plasma_frequency_eV": 8.61, "rms_fermi_velocity_1e5_m_per_s": 11.2, "resistivity_times_mean_free_path_1e-16_ohm_m2": 7.53, "lowest_plasma_frequency_eV": 8.46, "highest_plasma_frequency_eV": 8.9, "resistivity_times_mean_free_path_along_best_axis_1e-16_ohm_m2": 7.05, "resistivity_times_mean_free_path_along_worst_axis_1e-16_ohm_m2": 7.8}, "structure": {"cell": {"a": 3.725, "c": 7.45}, "sites": [["Mg", "2a", 0, 0, 0], ["Cu", "2b", 0, 0, 0.5], ["Cu", "4d", 0, 0.5, 0.25]], "relaxed_in": "r²SCAN", "starting_structure": "a calculated one from the Alexandria database"}, "ground_state": {"method": "r²SCAN", "program": "dft", "energy_above_hull_meV_per_atom": 67, "magnetic_order": "none"}, "notes_on_the_results": {"notes": ["The plasma frequency is 8.46 eV in the ab plane and 8.90 along c, with a root mean square of 8.61. On their own k-mesh, these sums have 0.29 states per eV and atom at the Fermi level.", "The resistivity times λ is 7.80 × 10⁻¹⁶ Ω m² in the ab plane and 7.05 along c, with a harmonic mean of 7.53.", "The remaining notes are on the crystal's structure and ground state.", "The crystal's relaxation began in space group Immm with 4 atoms in the primitive cell, and ended within 0.03 Å of the higher symmetry of space group I4/mmm.", "Another structure of this formula, one built by analogy with a form of MgAu₃, in space group P6_3/mmc, lies 9 meV per atom below the crystal."]}, "run_times": {"this_property": ["r²SCAN single point with band energies, 3 runs (4 atoms, 864 k-points): from 8 s (bands at 320 k-points) to 14 s (bands at 330 k-points) on 4 vCPUs (Intel Xeon), summing to 32 s.", "BoltzTraP2, band interpolation and Boltzmann transport, 2 runs (4 atoms, 3 bands): 5 s (153 irreducible k-points) and 5 s (330 irreducible k-points) on 4 vCPUs (AMD EPYC).", "Together these used 2.8 vCPU-minutes."]}}